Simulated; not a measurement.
{"property": "how strain changes a hop's barrier", "host": "zinc-blende ZnTe", "formula": "ZnTe", "defect": "Li on a site of Zn paired with a vacancy of Zn", "symbol": "Li_Zn–v_Zn", "method": "Plane-wave PAW DFT, in a supercell of 256 sites with one k-point away from Γ, Gaussian smearing of 0.01 eV and no symmetry, at 0 K and without vibrations, dispersion or spin–orbit coupling. The starts are the lowest form and the highest saddle of the lowest path for long-range travel that a search with elastic bands had found in r²SCAN, without strain and with an older build. That path keeps the vacancy within 6.0 Å of the guest. r²SCAN relaxed the atoms to 0.005 eV/Å without strain, and to 0.01 at each strain of the series. The saddle, to twice those forces, came from a minimum-mode search that tested its curvature and order once but not its ends, and was mostly followed by relaxations across that mode and our own Newton steps along it. HSE06, PBEsol and DD-r²SCAN each moved the atoms again, without strain. Each method has its own lattice and elastic constants, and its cutoff's middle is 450 eV in r²SCAN, 390 eV in HSE06, 390 eV in PBEsol and 450 eV in DD-r²SCAN. DD-r²SCAN is a dielectric-dependent global hybrid on r²SCAN, whose 12.7% of exact exchange is the inverse of r²SCAN's optical permittivity. Each relaxed cell was searched for lower electronic states. A strained one starts from the unstrained structure and magnetic order, so another form may come lower under strain. Dipoles come from the stress less the perfect supercell's, averaged over the defect's own symmetry. Charged formation energies have Kumagai and Oba's correction, with r²SCAN's static permittivity and its slope in the strain. Their dipoles take the band edge's own slope, in place of the program's estimated offset. A barrier is a plain difference of energies.", "known_error": "This kind missed its check against measurements. The main methods missed five measured migration volumes, all small, by 93% of their mean size on average. Only one was in a host with a gap, germanium, where r²SCAN has the right sign but over twice the size. No saddle's anisotropy was checked. A migration volume can depend on the supercell's size, mostly in oxides and Ge. In r²SCAN a larger supercell changed 13 of 77 migration volumes by over 10% and 0.5 Å³, with a median of 19% among those. Ten of them were among the 32 in oxides, and two among the five in Ge.", "definitions": "Strain and stress are positive in tension. The conventional cell's a lies along x and its b in the plane of x and y, and tensors are listed as xx, yy, zz, yz, xz and xy. The elastic dipole is minus the formation energy's slope in the strain, with the atoms' chemical potentials fixed. The relaxation volume is that energy's slope in the pressure, where 1 Å³ is 6.24 meV/GPa. It's the crystal's change of volume at a fixed number of sites. An atom's listed neighbours are only its nearest, and may leave out bonds that are over about a tenth longer. So these volumes and the series leave out the new site that a vacancy's atom may take elsewhere, which its formation volume and enthalpy would include. A charged defect's values depend on where its electrons go, and have the Fermi level tied to the valence band's top unless they name the conduction band. Where a strain splits either edge, dipoles and slopes take its mean. The barrier is the saddle's energy over the lowest form's, which needn't lie beside it, and leaves out the defect's formation. The migration dipole is the saddle's less the mean over the lowest form's orientations, and a positive migration volume means that pressure raises the barrier. Under biaxial strain the crystal is a film on the named plane with a free face, and under uniaxial stress a bar along the named direction with free sides, both by linear elasticity. Slopes are for the printed orientation under each equivalent plane or direction. The series takes at each sign the one that lowers the energy most, as if the defect could turn, and does so for the form and the saddle separately, so it gives the easiest copy of this hop, which needn't be enough for long-range travel. The barrier's slopes hold only while a strain splits the lowest form's orientations by less than kT.", "notes": ["The guest and the vacancy have formal charges of one sign, so the pair may not stay together.", "Another saddle on the path lay within 0.15 eV of this one, and could become the highest under strain.", "This charge needn't be the stable one at a given Fermi level.", "In r²SCAN the correction for the charge's images gives +5 Å³ of the relaxation volume of the lowest form, which is less sure for that.", "PBEsol has no value for the saddle, since an atom moved 0.39 Å from r²SCAN's structure.", "In r²SCAN the correction for the charge's images gives +5 Å³ of the relaxation volume of the saddle, which is less sure for that.", "At a biaxial strain of -2% in r²SCAN, the saddle may have changed its form, as an atom moved 0.33 Å.", "At a biaxial strain of +2% in r²SCAN, the saddle may have changed its form, as an atom moved 0.38 Å."], "host_crystal": {"space_group": "F-43m", "a_b_c_Å": {"r²SCAN": [6.114, 6.114, 6.114], "HSE06": [6.146, 6.146, 6.146], "PBEsol": [6.066, 6.066, 6.066], "DD-r²SCAN": [6.111, 6.111, 6.111]}, "volume_per_atom_Å3": {"r²SCAN": 28.57, "HSE06": 29.02, "PBEsol": 27.9, "DD-r²SCAN": 28.53}, "bulk_modulus_GPa": {"r²SCAN": 50, "HSE06": 48, "PBEsol": 50, "DD-r²SCAN": 51}, "elastic_constants_in_r²SCAN_GPa": {"C11": 72, "C12": 39, "C44": 34}, "band_gap_eV": {"r²SCAN": 1.8, "HSE06": 2.16, "PBEsol": 1.24, "DD-r²SCAN": 2.5}, "gap_under_pressure_meV_per_GPa": {"r²SCAN": 101.0, "HSE06": 109.3, "PBEsol": 94.1, "DD-r²SCAN": 105.4}}, "lowest_form": {"charge": -3, "net_spin_μB": 0, "structure_in_r²SCAN": {"point_group_within_0.04_Å": "m", "in_words": "One Li has 4 Te at 2.64 to 2.71 Å, and lies on a site of Zn, which in the perfect crystal has 4 neighbours at a mean 2.65 Å. A site of Zn, which in the perfect crystal has 4 neighbours at a mean 2.65 Å, is empty, with 4 Te at 2.44 to 2.49 Å from its middle.", "nearest_atoms_Å": ["Li -1.49 -1.49 -0.04", "Te 0.11 0.11 -1.42", "Te 2.92 2.92 -1.38", "Te 2.91 0.04 1.48", "Te 0.04 2.91 1.49", "Te -3.10 -3.10 -1.50", "Te -0.02 -3.08 1.59", "Te -3.08 -0.01 1.59"]}, "Bader_charges_and_volumes_in_r²SCAN": "Li +0.87 e and 3.8 Å³; the perfect host's Te -0.61 e and 40.1 Å³; the perfect host's Zn +0.61 e and 17.0 Å³", "elastic_dipole_eV": {"r²SCAN": [-4.6, -4.6, -4.1, 0.0, 0.0, -0.2], "HSE06": [-4.4, -4.4, -4.0, 0.0, 0.0, -0.2], "PBEsol": [-6.6, -6.6, -6.3, 0.0, 0.0, -0.1], "DD-r²SCAN": [-4.5, -4.5, -4.0, 0.0, 0.0, -0.2]}, "relaxation_volume_Å3": {"r²SCAN": -14.3, "HSE06": -14.4, "PBEsol": -20.6, "DD-r²SCAN": -13.6}, "relaxation_volume_with_the_Fermi_level_at_the_conduction_band_Å3": {"r²SCAN": -62.8, "HSE06": -67.0, "PBEsol": -65.9, "DD-r²SCAN": -64.2}}, "saddle": {"charge": -3, "net_spin_μB": 0, "structure_in_r²SCAN": {"point_group_within_0.04_Å": "m", "in_words": "One Li has 4 Te at 2.62 to 2.73 Å and 1 Zn at 2.97 Å, and lies 0.18 Å from a site of Zn, which in the perfect crystal has 4 neighbours at a mean 2.65 Å. One Zn lies between the sites, with 1 Te at 2.52 Å, 2 Te at 2.69 Å and 1 Li at 2.97 Å. A site of Zn, which in the perfect crystal has 4 neighbours at a mean 2.65 Å, is empty, with 3 Te at 2.45 to 2.60 Å and 1 Te at 2.77 Å from its middle. A second has the same distances.", "nearest_atoms_Å": ["Li -2.21 -1.10 -1.10", "Zn 0.27 0.06 0.06", "Te 2.40 3.45 -2.42", "Te 2.40 -2.42 3.45", "Te -0.51 0.48 3.42", "Te -0.51 3.42 0.48", "Te 2.70 0.52 0.52", "Te -0.52 0.50 -2.48", "Te -0.52 -2.48 0.50", "Te -3.71 -2.62 -2.62", "Te -3.60 0.56 0.56"]}, "Bader_charges_and_volumes_in_r²SCAN": "Li +0.86 e and 3.7 Å³; Zn +0.66 e and 16.9 Å³", "elastic_dipole_eV": {"r²SCAN": [-2.9, -5.7, -5.7, 2.4, -0.6, -0.6], "HSE06": [-2.8, -5.6, -5.6, 2.3, -0.6, -0.6], "DD-r²SCAN": [-2.7, -5.6, -5.6, 2.4, -0.6, -0.6]}, "relaxation_volume_Å3": {"r²SCAN": -15.4, "HSE06": -15.7, "DD-r²SCAN": -14.7}, "relaxation_volume_with_the_Fermi_level_at_the_conduction_band_Å3": {"r²SCAN": -63.9, "HSE06": -68.3, "DD-r²SCAN": -65.4}}, "hop": {"largest_moves_between_its_ends": "Zn by (0.0, 2.9, -2.9) Å", "barrier_eV": {"r²SCAN": 1.19, "HSE06": 1.18, "DD-r²SCAN": 1.19}, "migration_dipole_eV": {"r²SCAN": [1.6, -1.3, -1.3, 2.4, -0.6, -0.6], "HSE06": [1.5, -1.3, -1.3, 2.3, -0.6, -0.6], "DD-r²SCAN": [1.6, -1.3, -1.3, 2.4, -0.6, -0.6]}, "migration_volume_Å3": {"r²SCAN": -1.1, "HSE06": -1.2, "DD-r²SCAN": -1.1}, "slopes_of_the_barrier": {"meV_per_%_of_biaxial_strain": {"(0 0 1), (0 1 0)": {"r²SCAN": -17, "HSE06": -16, "DD-r²SCAN": -17}, "(1 0 0)": {"r²SCAN": 42, "HSE06": 43, "DD-r²SCAN": 43}}, "meV_per_%_of_strain_under_uniaxial_stress": {"[1 1 0], [0 1 1], [1 0 1]": {"r²SCAN": -2, "HSE06": -2, "DD-r²SCAN": -2}, "[1 -1 0], [1 0 -1]": {"r²SCAN": -14, "HSE06": -14, "DD-r²SCAN": -15}, "[0 1 -1]": {"r²SCAN": 45, "HSE06": 45, "DD-r²SCAN": 46}}}, "classical_rates_with_an_assumed_prefactor_of_1e13_per_s": {"at_400_°C": {"log10_of_hops_per_s": {"r²SCAN": 4.1, "HSE06": 4.2, "DD-r²SCAN": 4.1}, "factor_at_1_GPa_of_pressure": {"r²SCAN": 1.1, "HSE06": 1.1, "DD-r²SCAN": 1.1}, "range_of_the_methods_in_decades": 0.1}}}, "agreement_of_the_methods": "Each of the defect's volumes and slopes has 3 to 4 methods. Of the 9 that aren't close to zero, they agree on every sign, and their range is a median 6% of the largest size.", "series_in_r²SCAN": {"hydrostatic_pressure": {"volume_change_%": [-1.5, 0.0, 1.5], "pressure_GPa": [0.77, 0.0, -0.72], "lowest_form": {"mean_distance_from_Li_to_its_4_nearest_Te_Å": [2.673, 2.695, 2.717], "mean_distance_from_an_empty_site_of_Zn_to_its_neighbours_Å": [2.437, 2.473, 2.51]}, "saddle": {"mean_distance_from_Li_to_its_4_nearest_Te_Å": [2.669, 2.687, 2.706], "mean_distance_from_an_empty_site_of_Zn_to_its_neighbours_less_any_that_has_left_its_site_Å": [2.547, 2.582, 2.617]}, "barrier_eV": [1.177, 1.186, 1.188]}, "biaxial_strain_on_(0 0 1)_unless_another_is_named": {"strain_%": [-2.0, -1.0, 0.0, 1.0, 2.0], "stress_GPa": [-1.47, -0.71, 0.0, 0.66, 1.27], "volume_change_per_unit_strain": 0.91, "lowest_form": {"plane": ["(0 0 1)", "(0 0 1)", null, "(0 1 0)", "(0 1 0)"], "mean_distance_from_Li_to_its_4_nearest_Te_Å": [2.67, 2.682, 2.695, 2.71, 2.724], "mean_distance_from_an_empty_site_of_Zn_to_its_neighbours_Å": [2.439, 2.455, 2.473, 2.502, 2.526]}, "saddle": {"plane": ["(1 0 0)", "(1 0 0)", null, "(0 0 1)", "(0 0 1)"], "mean_distance_from_Li_to_its_4_nearest_Te_Å": [2.667, 2.677, 2.687, 2.699, 2.708], "mean_distance_from_an_empty_site_of_Zn_to_its_neighbours_less_any_that_has_left_its_site_Å": [2.535, 2.557, 2.582, 2.604, 2.632]}, "barrier_eV": [1.078, 1.14, 1.186, 1.162, 1.136]}, "uniaxial_stress_along_[1 1 0]_unless_another_is_named": {"strain_%": [-1.0, 0.0, 1.0], "stress_GPa": [-0.69, 0.0, 0.66], "volume_change_per_unit_strain": 0.45, "lowest_form": {"direction": ["[1 1 0]", null, "[1 0 -1]"], "mean_distance_from_Li_to_its_4_nearest_Te_Å": [2.688, 2.695, 2.703], "mean_distance_from_an_empty_site_of_Zn_to_its_neighbours_Å": [2.466, 2.473, 2.487]}, "saddle": {"direction": ["[0 1 -1]", null, "[1 -1 0]"], "mean_distance_from_Li_to_its_4_nearest_Te_Å": [2.685, 2.687, 2.693], "mean_distance_from_an_empty_site_of_Zn_to_its_neighbours_less_any_that_has_left_its_site_Å": [2.571, 2.582, 2.596]}, "barrier_eV": [1.145, 1.186, 1.169]}}, "run_times": ["r²SCAN relaxation and search for lower states of the perfect supercell, in the DFT code (256 atoms): 494 s on 32 vCPUs (AMD EPYC).", "r²SCAN relaxation and search for lower states, in the DFT code (255 atoms): 632 s on 32 vCPUs (Intel Xeon 6975P-C).", "r²SCAN relaxations and searches for lower states under strain of the perfect supercell, in the DFT code, 8 runs (256 atoms): 1,006 to 2,238 s each on 32 vCPUs (AMD EPYC 9755, Intel Xeon 6975P-C).", "r²SCAN relaxations and searches for lower states under strain, in the DFT code (255 atoms): 4,810 s on 32 vCPUs (Intel Xeon 6975P-C).", "r²SCAN saddle search and search for lower states, in the DFT code (255 atoms): 2,774 s on 32 vCPUs (Intel Xeon 6975P-C).", "r²SCAN saddle searches and searches for lower states under strain, in the DFT code (255 atoms): 11,329 s on 32 vCPUs (Intel Xeon 6975P-C).", "HSE06 relaxation and search for lower states of the perfect supercell, in the DFT code (256 atoms): 110 s on one H100.", "HSE06 relaxation and search for lower states, in the DFT code (255 atoms): 120 s on one H100.", "HSE06 saddle search and search for lower states, in the DFT code (255 atoms): 135 s on one H100.", "PBEsol relaxation and search for lower states of the perfect supercell, in the DFT code (256 atoms): 418 s on 32 vCPUs (AMD EPYC 9755).", "PBEsol relaxation and search for lower states, in the DFT code (255 atoms): 556 s on 32 vCPUs (AMD EPYC 9755).", "PBEsol saddle search and search for lower states, in the DFT code (255 atoms): 2,439 s on 32 vCPUs (Intel Xeon 6975P-C).", "DD-r²SCAN relaxation and search for lower states of the perfect supercell, in the DFT code (256 atoms): 155 s on one H100.", "DD-r²SCAN relaxation and search for lower states, in the DFT code (255 atoms): 160 s on one H100.", "DD-r²SCAN saddle search and search for lower states, in the DFT code (255 atoms): 157 s on one H100."]}